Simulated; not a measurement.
{"step": "Mo((CH3)3CNH2)N* → MoN* + (CH3)3CNH2*", "face": "β-Mo₂N(001)", "about": "Part of a network of reactions for the thermal atomic layer deposition of Mo2N on itself. The slab was cut from the crystal at rev-vdW-DF2's lattice (a = 4.244, c = 7.987 Å), and is 10.3 Å thick, with its lowest 67% of atoms held and Mo and N outermost. In rev-vdW-DF2 it had the lowest surface energy of 12 endings with the film's own formula, of 8 low-index faces that aren't polar, each in its smallest cell. In rev-vdW-DF2's tests of this slab with Cl, CO and an adatom, a finer k-mesh than the energies' moved an energy of adsorption by up to 0.03 eV (1.3%), a wider cell (where the site was the same) by 0.01 eV (0.4%), and more held layers by 0.01 eV (0.6%), where the percentages are of those energies' mean size. In rev-vdW-DF2 3.5% of the bulk crystal's phonon modes are imaginary, down to 125i cm⁻¹, so it may distort, though this slab didn't. By that functional's static energies this ending would take up more N wherever the film is stable, so a lone fragment here binds to a face that would probably be partly covered. Vibrations are taken on a rigid slab, so by the reduced mass the stretch of a bond to one of its N, other than H's, can be a quarter or more too low. The film is taken to be this form of the crystal, though it may grow in another, or be amorphous.", "method": "Plane-wave PAW DFT in our DFT code. rev-vdW-DF2 made the structures and vibrations, from starts that learned potentials proposed, and r²SCAN+rVV10, optB88-vdW and RPBE are single points on those structures. optB88-vdW is close kin to rev-vdW-DF2, so their agreement shows little, and RPBE has no dispersion, so it binds large fragments too weakly. A star marks what is adsorbed. Each fragment is alone in its cell on a clean face, where a film that grows is crowded and rough. Energies are electronic, with no zero-point energy unless they say so. The slab is Mo72N36, with its lowest 72 atoms held, in a cell of 1.08 nm² by 30 Å, with a dipole correction. Its k-mesh is 2×2 shifted for structures and 3×3 shifted for energies, which are extrapolated from a Gaussian smearing of 0.2 eV. Each energy had a search for lower electronic states. rev-vdW-DF2's also tested for a magnet, and the other methods have spin only where it found one. Wavenumbers are with the slab held still, so by the reduced mass the stretch of a bond to one of its atoms is too low, by up to about half where that atom is much the lighter. Reactants and products are each at their lowest found, and apart, from runs that aren't among those timed here. Atoms count as bonded within 1.22 times the sum of their covalent radii plus 0.1 Å, and hollows of different stacking aren't told apart.", "search": "The learned potential PET-MAD began 18 scans and 40 guesses with the bonds half made, and refined the lowest, which it also tried at 24 other places. Another learned potential climbed from 32 copies of the lowest tops. DFT tried 1 of the lowest paths, and a lower one may exist. Moves between sites and conformers are taken to be faster than the step. One calculator jumped between all these structures, which is the likely cause of any warning on its trajectory's energy.", "known_errors": ["Against 15 barriers of small molecules on Ru, Rh, Ir and NiAl, derived from measurements (three are those of functionals that match molecular beams, one of them RPBE), the mean absolute error was 0.41 eV (46% of the mean size) in rev-vdW-DF2, 0.50 (55%) in r²SCAN+rVV10, 0.35 (39%) in optB88-vdW and 0.16 (18%) in RPBE. On average rev-vdW-DF2 put the 7 from the gas 0.56 eV (77%) too low, the 5 splittings on the surface 0.29 eV (31%) too low and the 3 recombinations 0.28 eV (22%) too high. In rev-vdW-DF2, 29 differences between them of over 0.2 eV (0.87 on average) were 58% off, and 86% had the right sign. So rev-vdW-DF2 missed our pass mark (0.2 eV and 25%, with differences under 50% off and 85% right in sign). RPBE met it. Trends between faces are barely tested. No measured case had a halogen, a precursor or a large ligand, or was on Mo or a silicide.", "In all 26 whole reactions that were checked against tabulated enthalpies (of metal halides, carbonyls and RuO₄), all four methods put the way from the gaseous precursor to the film too far uphill, by a mean 1.6 to 1.9 eV a molecule (47% to 57% of the mean size). Their spread doesn't show this error, and how it's shared among the steps is unknown.", "A random 162 steps were searched again on PET-MAD alone, about three times as hard and from another seed. In rev-vdW-DF2 its top was over 0.1 eV lower (about 14% of a typical barrier) in 24, and that much higher in 11. Only 10 of the lower ones were converged saddles that lead to the products, and those were at most 0.5 eV lower.", "As a test of the program alone, VASP made r²SCAN+rVV10 single points on the same structures for 1099 steps of smaller fragments without spin. Its barriers differed from our DFT code's by a mean 0.004 eV (0.6% of their mean size), and by at most 0.03."], "top_above_the_reactants_eV": {"r²SCAN+rVV10": 0.46, "optB88-vdW": 0.46, "RPBE": 0.98}, "reaction_energy_eV": {"rev-vdW-DF2": 0.28, "r²SCAN+rVV10": 0.34, "optB88-vdW": 0.24, "RPBE": 0.66, "range": "0.42 eV, 111% of their mean size (0.10 eV without RPBE)", "signs": "agree"}, "rates": {"about": "By transition-state theory, at kT/h over the highest in free energy of the top and the two sides, with no tunnelling, diffusion or count of equivalent paths. Where two fragments meet, a constant is per site, and is to be multiplied by both coverages. The adsorbate's atoms vibrate harmonically on a rigid slab, with imaginary modes and those under 50 cm⁻¹ raised to that, which understates the entropy of what is loosely bound.", "°C": [200, 300, 400], "forward": {"rev-vdW-DF2_zero_point_change_to_the_top_eV": -0.05, "rev-vdW-DF2_prefactor_over_the_top_at_300_°C_per_s": "9.0e+11", "log10_rate_constant_per_s": {"rev-vdW-DF2": [7.2, 8.1, 8.6], "r²SCAN+rVV10": [7.7, 8.4, 8.9], "optB88-vdW": [7.7, 8.4, 8.9], "RPBE": [2.1, 3.8, 5.0], "range": [5.6, 4.6, 3.9], "range_without_RPBE": [0.5, 0.3, 0.3]}}, "backward": {"rev-vdW-DF2_zero_point_change_to_the_top_eV": -0.02, "rev-vdW-DF2_prefactor_over_the_top_at_300_°C_per_s": "1.1e+12", "log10_rate_constant_per_s": {"rev-vdW-DF2": [10.0, 10.3, 10.6], "r²SCAN+rVV10": [11.1, 11.2, 11.4], "optB88-vdW": [10.0, 10.3, 10.6], "RPBE": [9.0, 9.5, 9.9], "range": [2.1, 1.7, 1.5], "range_without_RPBE": [1.1, 0.9, 0.8]}}}, "in_rev-vdW-DF2": {"apart": {"Mo((CH3)3CNH2)N*": "Mo to 4 Mo and 1 N; N to 2 Mo", "MoN*": "Mo to 4 Mo; N to 2 Mo", "(CH3)3CNH2*": "N to 1 Mo"}, "along_the_path": {"before": {"eV_against_the_top_on_the_structures_mesh": -0.22, "parting_Mo1–C11_Å": 2.66, "bonded": "Mo to 4 Mo and 1 N; N to 1 Mo; N to 2 Mo"}, "top": {"eV_against_the_top_on_the_structures_mesh": 0.0, "parting_Mo1–C11_Å": 2.6, "bonded": "Mo to 4 Mo; N to 1 Mo (×2)"}, "after": {"eV_against_the_top_on_the_structures_mesh": -0.06, "parting_Mo1–C11_Å": 3.18, "bonded": "Mo to 4 Mo; N to 1 Mo (×2)"}}, "at_the_top": {"bonds_to_the_slab_Å": {"Mo1–Mo(s)": [2.4, 2.62, 3.01, 3.33], "N15–Mo(s)": [2.31], "N18–Mo(s)": [2.01]}, "own_bonds_Å": {"C2–C6": 1.53, "C6–C7": 1.54, "Mo1–C11": 2.6, "C6–C11": 1.55, "Mo1–H14": 2.08, "C6–N15": 1.5, "Mo1–N18": 1.79}, "bader_charge_e": -0.41, "bader_charges_e": {"Mo1": 0.7, "C2": -0.01, "C6": 0.33, "C7": 0.02, "C11": -0.1, "N15": -1.01, "N18": -1.1}, "work_function_eV": {"clean": 4.15, "with_it": 3.09}, "d_band_centre_of_the_bonded_atoms_when_clean_eV": -0.31, "largest_move_of_a_slab_atom_Å": 0.18, "wavenumbers_cm-1": "32 57 82 90 111 131 161 182 196 205 267 291 316 371 390 422 446 476 519 574 735 760 875 897 929 939 994 1033 1081 1099 1171 1231 1291 1307 1335 1368 1397 1411 1436 1449 1460 1526 1561 2475 2794 2808 2931 2965 3004 3007 3013 3016 3279 3347", "structure_Å": "Mo1 0.00 0.00 1.53; C2 -1.17 3.84 2.71; H3 -1.24 4.91 2.44; H4 -1.86 3.66 3.54; H5 -1.54 3.20 1.88; C6 0.25 3.45 3.11; C7 0.59 4.11 4.46; H8 0.46 5.20 4.40; H9 1.63 3.90 4.75; H10 -0.07 3.73 5.25; C11 0.41 1.91 3.25; H12 0.92 1.62 4.18; H13 -0.59 1.43 3.26; H14 1.08 1.56 2.40; N15 1.23 3.95 2.09; H16 1.26 4.98 2.16; H17 2.17 3.64 2.35; N18 0.46 -1.72 1.67; Mo(s) 1.31 0.73 -0.34; Mo(s) -1.70 -2.21 -0.28; Mo(s) -1.84 0.63 -0.23; Mo(s) 1.12 -2.23 -0.15; Mo(s) 1.24 3.75 -0.22"}}, "doubts": ["Some of these results are doubtful; see the notes after them."], "notes_on_the_results": {"doubts": ["On a rigid slab the saddle has no imaginary mode, so its lowest one is left out of the rates."]}, "run_times": ["a search for a fragment's poses with the learned potential PET-MAD (126 atoms): 920 s on 16 vCPUs (AMD EPYC).", "a search for a step's saddles with the learned potential PET-MAD (126 atoms): 2,650 s on 16 vCPUs (AMD EPYC).", "rev-vdW-DF2 search for a saddle and its ends in our DFT code, with the learned potential PET-MAD choosing the steps, 2 runs (126 atoms): 411 to 869 s each on 16 vCPUs (AMD EPYC).", "rev-vdW-DF2 relaxation of a slab in our DFT code (108 atoms): 56 s on 16 vCPUs (AMD EPYC).", "rev-vdW-DF2 single point on a slab in our DFT code, with a search for lower electronic states, 3 runs (108 to 126 atoms): 44 to 733 s each on 16 vCPUs (AMD EPYC, Intel Xeon).", "r²SCAN+rVV10 single point on a slab in our DFT code, with a search for lower electronic states, 2 runs (108 to 126 atoms): 206 to 575 s each on 16 vCPUs (AMD EPYC, Intel Xeon).", "optB88-vdW single point on a slab in our DFT code, with a search for lower electronic states, 2 runs (108 to 126 atoms): 107 to 189 s each on 16 vCPUs (Intel Xeon).", "RPBE single point on a slab in our DFT code, with a search for lower electronic states, 2 runs (108 to 126 atoms): 61 to 158 s each on 16 vCPUs (AMD EPYC, Intel Xeon).", "searches for saddles and their ends with a learned potential, and not DFT (126 atoms): 50 s on one shared H100.", "rev-vdW-DF2 force constants of an adsorbate by finite differences in our DFT code, 3 runs (126 atoms): 857 to 1,290 s each on 16 vCPUs (AMD EPYC)."]}